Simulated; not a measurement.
{"formula": "Rh3Zn2", "space_group": "P4/mmm", "property": "electric field gradients and quadrupole couplings", "method": {"name": "r²SCAN", "program": "dft", "known_error": "In our tests on 74 crystals, 83 quadrupole couplings of various elements lay typically 10% from the measured ones, and within 25% four times in five, though small ones can be far off."}, "notes": ["The gradients are for atoms at rest. Vzz is the tensor's principal value of largest size. A coupling is the size of eQVzz/h, for the isotope's tabulated quadrupole moment Q (Stone, IAEA, INDC(NDS)-0833, 2021). A site's number counts its element's sites in the structure's order."], "caution": "Some of these results are doubtful; see the notes after them.", "structure": {"cell": {"a": 2.91, "c": 15.835}, "sites": [["Rh", "1a", 0, 0, 0], ["Rh", "1d", 0.5, 0.5, 0.5], ["Rh", "2g", 0, 0, 0.1942], ["Rh", "2g", 0, 0, 0.3917], ["Zn", "2h", 0.5, 0.5, 0.0971], ["Zn", "2h", 0.5, 0.5, 0.2913]], "relaxed_in": "r²SCAN", "starting_structure": "a calculated one from the Alexandria database"}, "values": {"sites": {"Rh1": {"Vzz_1e21_V_per_m2": 2.51, "asymmetry": 0.0}, "Rh2": {"Vzz_1e21_V_per_m2": -4.59, "asymmetry": 0.0}, "Rh3": {"Vzz_1e21_V_per_m2": 2.7, "asymmetry": 0.0}, "Rh4": {"Vzz_1e21_V_per_m2": -1.81, "asymmetry": 0.0}, "Zn1": {"Vzz_1e21_V_per_m2": -0.14, "asymmetry": 0.0, "Vzz_axis": "along c", "isotope": "67Zn", "quadrupole_coupling_size_MHz": 0.398, "highest_NQR_line_MHz": 0.12}, "Zn2": {"Vzz_1e21_V_per_m2": -0.36, "asymmetry": 0.0, "Vzz_axis": "along c", "isotope": "67Zn", "quadrupole_coupling_size_MHz": 1.07, "highest_NQR_line_MHz": 0.322}}}, "ground_state": {"method": "r²SCAN", "program": "dft", "energy_above_hull_meV_per_atom": 51, "magnetic_order": "none"}, "notes_on_the_results": {"notes": ["At Zn1, a coarser mesh of k-points changes the gradient by 11%.", "At Rh1, Rh2, Rh3 and Rh4, a coarser mesh of k-points may change the gradient by up to a quarter, or by 0.04 × 10²¹ V/m² where it is small."]}, "run_times": {"this_property": ["r²SCAN single point with electric field gradients (10 atoms, 3,136 k-points): 32 s on 16 vCPUs (Intel Xeon).", "r²SCAN single point with electric field gradients (10 atoms, 1,452 k-points): 80 s on 4 vCPUs (Intel Xeon).", "Together these used 14 vCPU-minutes."]}}